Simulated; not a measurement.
{"formula": "C2H9B3Cl2N4", "space_group": "P-1", "property": "spin–orbit splittings at the band edges", "method": {"name": "r²SCAN with spin–orbit coupling", "program": "dft", "known_error": "In our tests on 11 semiconductors with no atom heavier than tellurium, r²SCAN's split-off energies were typically 5% under the measured ones (in Carrier and Wei, arXiv:cond-mat/0403409), while its gaps are usually too narrow, and its spin splittings have had only one test against measurement (Sakano et al., arXiv:1205.3005)."}, "notes": ["The bands, and so the gap, were made self-consistent with spin–orbit coupling, with no atom moved.", "The crystal has an inversion, which with time reversal keeps every level twofold, so no band's spins are split.", "Coordinates of k are in the reciprocal axes of the conventional cell.", "The remaining notes are on the crystal's structure and ground state.", "In a crystal of molecules, the gap in r²SCAN+rVV10 was typically 35 to 45% narrower than by G₀W₀ in our tests."], "structure": {"cell": {"a": 7.799, "b": 7.863, "c": 14.803, "alpha": 72.89, "beta": 76.83, "gamma": 91.53}, "sites": [["C", "2i", 0.0685, 0.2522, 0.1079], ["C", "2i", 0.1433, 0.3068, 0.935], ["C", "2i", 0.1328, 0.561, 0.5529], ["C", "2i", 0.1472, 0.6022, 0.7048], ["H", "2i", 0.0071, 0.3106, 0.9266], ["H", "2i", 0.0272, 0.6485, 0.5411], ["H", "2i", 0.0727, 0.7365, 0.8886], ["H", "2i", 0.0379, 0.6873, 0.7057], ["H", "2i", 0.079, 0.1647, 0.1781], ["H", "2i", 0.0692, 0.426, 0.5944], ["H", "2i", 0.114, 0.0298, 0.5595], ["H", "2i", 0.1313, 0.3851, 0.0981], ["H", "2i", 0.0897, 0.4636, 0.7419], ["H", "2i", 0.1872, 0.9409, 0.1959], ["H", "2i", 0.1932, 0.4428, 0.9279], ["H", "2i", 0.2084, 0.557, 0.4821], ["H", "2i", 0.2241, 0.2701, 0.8746], ["H", "2i", 0.2323, 0.6368, 0.7471], ["H", "2i", 0.2957, 0.0292, 0.891], ["H", "2i", 0.4453, 0.5734, 0.0739], ["H", "2i", 0.4384, 0.7001, 0.4168], ["H", "2i", 0.4628, 0.7737, 0.6862], ["B", "2i", 0.2233, 0.0209, 0.0411], ["B", "2i", 0.315, 0.7444, 0.1476], ["B", "2i", 0.3159, 0.1207, 0.4282], ["B", "2i", 0.3303, 0.1628, 0.5839], ["B", "2i", 0.3792, 0.7971, 0.9709], ["B", "2i", 0.4142, 0.7127, 0.562], ["N", "2i", 0.1507, 0.1862, 0.0287], ["N", "2i", 0.2326, 0.9037, 0.1359], ["N", "2i", 0.2352, 0.0972, 0.5277], ["N", "2i", 0.2436, 0.6211, 0.6059], ["N", "2i", 0.2983, 0.9569, 0.9593], ["N", "2i", 0.3859, 0.6877, 0.0649], ["N", "2i", 0.4848, 0.2137, 0.3846], ["N", "2i", 0.4985, 0.2579, 0.5401], ["Cl", "2i", 0.1988, 0.0281, 0.359], ["Cl", "2i", 0.2308, 0.1204, 0.7115], ["Cl", "2i", 0.3335, 0.6089, 0.265], ["Cl", "2i", 0.4749, 0.7285, 0.8662]], "relaxed_in": "r²SCAN+rVV10", "starting_structure": "a measured one from the Crystallography Open Database"}, "values": {"r²SCAN_gap_without_the_coupling_eV": 4.55, "r²SCAN_gap_with_the_coupling_eV": 4.55, "valence_top_at": "zone-boundary point k = (0, 0.5, 0)", "conduction_bottom_at": "Γ", "valence_spin_splitting_meV": 0, "valence_spin_splitting_coefficient_α_eV_Å": 0, "conduction_spin_splitting_meV": 0, "conduction_spin_splitting_coefficient_α_eV_Å": 0}, "ground_state": {"method": "r²SCAN+rVV10", "program": "dft", "energy_above_hull_meV_per_atom": 137, "magnetic_order": "none"}, "notes_on_the_results": {"notes": ["Without the coupling, neither edge is a threefold level that lies clear of the other bands, so no split-off energy is given.", "The remaining notes are on the crystal's structure and ground state.", "Its volume ends 7% smaller than in the measured structure from which it began. The calculation leaves out thermal and zero-point expansion."]}, "run_times": {"this_property": ["r²SCAN single point, 2 runs (80 atoms): 16 s (18 k-points) and 24 s (48 k-points) on 16 vCPUs (Intel Xeon).", "r²SCAN single point with band energies, 3 runs (80 atoms, 18 k-points): from 25 s (bands at 15 k-points) to 88 s (bands at 94 k-points) on 16 vCPUs (Intel Xeon), summing to 2.6 min.", "r²SCAN+SOC single point with band energies (80 atoms, 18 k-points, with a search for the band edges over many further k-points): 85 s on 16 vCPUs (Intel Xeon).", "Together these used 75 vCPU-minutes."]}}